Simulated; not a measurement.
{"formula": "CdGaAlSe3S", "space_group": "P1", "property": "refractive index and optical absorption", "method": {"name": "r²SCAN+rVV10 by independent particles, moved to HSE06's gap, without excitons, local fields, phonons or spin–orbit coupling", "program": "dft", "known_error": "In our tests on 54 crystals with direct gaps over 1.2 eV, it missed the refractive index measured below the gap by 3% on average, while Abbe numbers were about a quarter too high, and absorption near the edge was often only half the measured."}, "notes": ["The onsets share the error of HSE06's gap. In our tests on 150 semiconductors to which it gave 1 to 4 eV, HSE06 missed the measured gap by 0.3 eV on average, and was up to about 1 eV too narrow in ionic ones.", "The remaining notes are on the crystal's structure and ground state.", "The gap in r²SCAN+rVV10 is typically 20 to 30% too narrow, by our tests."], "caution": "Some of these results are doubtful; see the notes after them.", "values": {"refractive_index_at_long_wavelengths": 2.41, "electronic_permittivity": 5.83, "refractive_index_at_589_nm": 2.55, "refractive_index_at_589_nm_by_polarisation": {"at 22° from c": 2.53, "at 9° from a": 2.56, "at 17° from b": 2.57}, "birefringence_at_long_wavelengths": 0.031, "birefringence_at_589_nm": 0.033, "abbe_number": 13, "onset_of_direct_absorption_at_1_per_μm_eV": 3.09, "onset_above_band_gap_eV": 0.06, "onset_of_direct_absorption_at_10_per_μm_eV": 3.91, "direct_absorption_at_589_nm_per_μm": 0, "efficiency_of_an_ideal_solar_cell_0.5_μm_thick_by_direct_absorption_percent": 3.6}, "structure": {"cell": {"a": 5.697, "b": 5.742, "c": 6.634, "alpha": 115.44, "beta": 114.59, "gamma": 90.67}, "sites": [["Cd", "1a", 0, 0, 0], ["Ga", "1a", 0.7528, 0.2624, 0.5074], ["Al", "1a", 0.5107, 0.509, 0.999], ["Se", "1a", 0.1413, 0.1333, 0.7254], ["Se", "1a", 0.4041, 0.8682, 0.2782], ["Se", "1a", 0.8836, 0.4218, 0.2792], ["S", "1a", 0.6104, 0.5983, 0.7394]], "relaxed_in": "r²SCAN+rVV10", "starting_structure": "a calculated one from the Open Quantum Materials Database"}, "ground_state": {"method": "r²SCAN+rVV10", "program": "dft", "energy_above_hull_meV_per_atom": 18, "magnetic_order": "none"}, "notes_on_the_results": {"notes": ["Every transition is moved up by 0.49 eV, which makes the least direct gap 3.03 eV, as in HSE06. That is also its band gap.", "The transition across r²SCAN+rVV10's least direct gap, at Γ, is allowed: its Kane energy 2|p|²/m is 3.59 eV, as a mean over polarisations. Another strong transition lies only 0.08 eV higher, and isn't counted.", "Some polarisation reaches 1 per μm at 3.05 eV, and at 3.19 eV all of them do, a spread of 0.14 eV. The first polarisation lies at 55° from b and the last at 37° from b, 90° apart.", "Up to 10 eV, the mean ε₂, smoothed by 0.1 eV, has a peak of 9.9 at 6.4 eV.", "Sunlight (AM1.5G) offers 1.7 mA/cm² above the band gap of 3.03 eV, of which a film 500 nm thick on a mirror, with no reflection at its front, absorbs 1.4. With only the radiative loss of a perfect absorber with that gap, a film's efficiency would be 3.6%.", "Spin–orbit coupling, which is left out, narrows the band gap by 0.09 eV, and may move the onsets by as much."]}, "run_times": {"this_property": ["HSE06 single point with band energies (7 atoms, 4×4×4 k-mesh, bands at 2 k-points): 22 s on 16 vCPUs (AMD EPYC).", "r²SCAN+rVV10 single point with independent-particle optics (7 atoms, 120 k-points, 60-point k-mesh for the optics, 78 bands, k·p interpolation between the k-points): 31 s on 4 vCPUs (AMD EPYC).", "r²SCAN+rVV10 single point with independent-particle optics (7 atoms, 120 k-points, 1 k-point for the optics, 15 empty bands): 30 s on 4 vCPUs (AMD EPYC).", "Together these used 9.9 vCPU-minutes."]}}